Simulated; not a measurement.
{"formula": "HgVCl2", "space_group": "P-3m1", "property": "effective masses", "method": {"name": "r²SCAN+U+rVV10 without spin–orbit coupling or phonons, as the bare bands' conductivity masses, averaged over each edge's carriers at 300 K", "program": "The DFT code and BoltzTraP2 26.3.1", "known_error": "We have no test on magnets, whose masses depend strongly on the functional and the U."}, "notes": ["A carrier's mass is the harmonic mean over directions.", "The distance to the next band is the least at one k-point, among the states within 0.1 eV of the edge.", "The masses are averaged over magnetic domains.", "Spin–orbit coupling on its heavy atoms can change the masses markedly.", "The moments are held in their order, which a real crystal may have lost at 300 K. Another order, even of nearly the same energy, can halve or double a heavy mass.", "The magnetic cell is 4 times as large as the crystal's primitive cell. That folds the bands, so the next band can be the same one, brought from another wavevector.", "These masses can depend strongly on the U, and with the same U two codes differed by a quarter in one of our tests. Real carriers in such a crystal may hop as small polarons, which are left out.", "The remaining notes are on the crystal's structure and ground state.", "In our tests on five chlorides and bromides, the gap in r²SCAN with a U was up to 1.5 eV too narrow.", "With spin–orbit coupling a gap in r²SCAN+U+rVV10 is usually too narrow, so it needn't be nearer the real one than the gap without.", "r²SCAN+U+rVV10 can choose the wrong magnetic order, or give one to a crystal that really has none."], "caution": "The crystal's structure or ground state is in some doubt; see the notes after the results.", "values": {"electron_mass_mₑ": 0.27, "electron_masses_by_direction_mₑ": {"in the ab plane": 0.18, "along c": 2.9}, "electron_density_of_states_mass_mₑ": 0.92, "effective_density_of_conduction_states_at_300_K_per_cm3": 2.2e+19, "distance_to_the_next_conduction_band_of_its_spin_eV": 0.0, "hole_mass_mₑ": 0.7, "hole_masses_by_direction_mₑ": {"in the ab plane": 0.47, "along c": 14}, "hole_density_of_states_mass_mₑ": 1.8, "effective_density_of_valence_states_at_300_K_per_cm3": 6.1e+19, "distance_to_the_next_valence_band_of_its_spin_eV": 0.21}, "structure": {"cell": {"a": 3.535, "c": 9.086}, "sites": [["Hg", "1a", 0, 0, 0], ["V", "1b", 0, 0, 0.5], ["Cl", "2d", "1/3", "2/3", 0.3445]], "relaxed_in": "r²SCAN+U+rVV10 (U = 1 eV on V)", "starting_structure": "a calculated one from the Alexandria database"}, "ground_state": {"method": "r²SCAN+U+rVV10", "program": "dft", "energy_above_hull_meV_per_atom": 61, "magnetic_order": "antiferromagnetic"}, "notes_on_the_results": {"notes": ["The remaining notes are on the crystal's structure and ground state.", "A non-collinear magnetic order, of which none was calculated, is likely to be lower.", "In its magnetic order, a distortion strains the crystal by up to 0.6% and shifts atoms by up to 0.04 Å, which is averaged out in the structure that is given."]}, "run_times": {"this_property": ["r²SCAN+U+rVV10 single point with band energies, 6 runs (16 atoms, 144 k-points, spin-polarised): from 38 s (bands at 46 k-points) to 1.8 min (bands at 320 k-points) on 16 vCPUs (Intel Xeon), summing to 8.2 min.", "BoltzTraP2, band interpolation and Boltzmann transport (16 atoms, 12 bands, 789 irreducible k-points): 27 s on 4 vCPUs (Intel Xeon).", "Together these used 2.2 vCPU-hours."]}}